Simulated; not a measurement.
{"formula": "Ca4MgF10", "space_group": "I4/m", "property": "Seebeck coefficient against doping and temperature", "of": {"carriers": "holes"}, "method": {"name": "Boltzmann equation at a constant relaxation time, on HSE06's bands with spin–orbit coupling, as our own script fitted them to its levels and r²SCAN's", "program": "The DFT code and BoltzTraP2 26.3.1", "known_error": "In our only tests with gaps over 1 eV in r²SCAN, on three oxides and TiCoSb, whose gaps reach 2.2 eV, it fell short of all 14 measured coefficients, typically by a third."}, "notes": ["BoltzTraP2 interpolated the bands from 178 k-points that symmetry leaves distinct, and misses further points near the edges by about 3 meV.", "Each mass is that of one parabolic band with as many holes and the same conductivity or Seebeck coefficient.", "The values without an axis are for grains of all orientations side by side.", "While one sign of carrier conducts, the coefficient depends on how the relaxation time changes with energy, and not on its length. The second set of values has scattering in proportion to the density of states, which in doped crystals missed measurements by more, nearly always falling short, and sometimes had the wrong sign.", "Doping only moves the Fermi level in the static crystal's bands, which is crude at 10²¹ per cm³. Phonon drag and polarons are left out, and whether the crystal can be so doped or so heated isn't calculated.", "The remaining notes are on the crystal's structure and ground state.", "The gap of a halide in r²SCAN is typically 25 to 35% too narrow, by our tests."], "caution": "Some of these results are doubtful; see the notes after them.", "values": {"net_doping_per_cm3": [1e+18, 1e+19, 1e+20, 1e+21], "seebeck_coefficient_microvolt_per_K": {"300 K": [741, 543, 346, 161], "600 K": [821, 622, 424, 230], "900 K": [871, 673, 475, 279]}, "seebeck_coefficient_with_scattering_by_density_of_states_microvolt_per_K": {"300 K": [685, 487, 291, 116], "600 K": [770, 572, 374, 181], "900 K": [820, 621, 423, 227]}, "seebeck_coefficient_by_axis_microvolt_per_K": {"a": {"300 K": [738, 540, 343, 158], "600 K": [814, 616, 417, 222], "900 K": [859, 661, 463, 266]}, "c": {"300 K": [746, 548, 351, 166], "600 K": [831, 633, 435, 241], "900 K": [887, 689, 491, 295]}}, "conductivity_over_relaxation_time_1e18_per_ohm_m_s": {"300 K": [0.012, 0.12, 1.2, 11], "600 K": [0.0093, 0.093, 0.92, 8.7], "900 K": [0.0069, 0.069, 0.68, 6.5]}, "conductivity_over_relaxation_time_by_axis_1e18_per_ohm_m_s": {"a": {"300 K": [0.011, 0.11, 1.1, 10], "600 K": [0.0083, 0.082, 0.82, 7.7], "900 K": [0.0058, 0.058, 0.58, 5.5]}, "c": {"300 K": [0.014, 0.14, 1.4, 13], "600 K": [0.011, 0.11, 1.1, 11], "900 K": [0.0089, 0.089, 0.89, 8.6]}}, "fermi_level_below_the_valence_band_top_eV": {"300 K": [-0.16, -0.1, -0.04, 0.04], "600 K": [-0.38, -0.26, -0.14, -0.01], "900 K": [-0.63, -0.45, -0.27, -0.09]}, "conductivity_mass_in_electron_masses": {"300 K": [2.3, 2.3, 2.4, 2.5], "600 K": [3.0, 3.0, 3.1, 3.2], "900 K": [4.1, 4.1, 4.1, 4.3]}, "seebeck_mass_in_electron_masses": {"300 K": [6.8, 6.8, 6.8, 6.8], "600 K": [6.3, 6.3, 6.3, 6.2], "900 K": [6.2, 6.2, 6.2, 6.2]}, "highest_power_factor_over_relaxation_time_1e10_W_per_m_K2_s": {"300 K": 29, "600 K": 46, "900 K": 51}, "doping_at_that_power_factor_per_cm3": {"300 K": 1e+21, "600 K": 1e+21, "900 K": 1e+21}, "seebeck_coefficient_at_that_power_factor_microvolt_per_K": {"300 K": 161, "600 K": 230, "900 K": 279}, "gap_of_these_bands_eV": 9.14}, "structure": {"cell": {"a": 8.444, "c": 5.347}, "sites": [["Ca", "8h", 0.2028, 0.3992, 0], ["Mg", "2a", 0, 0, 0], ["F", "4d", 0, 0.5, 0.25], ["F", "16i", 0.0969, 0.1913, 0.2391]], "relaxed_in": "r²SCAN", "starting_structure": "a calculated one from the Alexandria database"}, "ground_state": {"method": "r²SCAN", "program": "dft", "energy_above_hull_meV_per_atom": 55, "magnetic_order": "none"}, "notes_on_the_results": {"notes": ["The bands are r²SCAN's, corrected by a fit to HSE06's own levels at 36 k-points. Near the edges the fit misses a point that is left out of it by about 2 meV, on average.", "The bands have a gap of 9.14 eV, against a gap of 7.74 eV in r²SCAN with spin–orbit coupling.", "Within 0.3 eV of their top, the valence bands have maxima at the zone-boundary point k = (1, 0, 0) (one valley), at the zone-boundary point k = (0.5, 0.5, 0) (2 valleys), at a point near k = (0.36, 0.26, 0) (4 valleys, 0.15 eV lower), at a point near k = (0.23, 0.18, 0) (4 valleys, 0.26 eV lower) and further off at other points. Here k is in the reciprocal axes of the conventional cell. Valleys with a barrier of under 15 meV between them count as one.", "The highest power factor is sought among the dopings of 10¹⁷ to 10²¹ per cm³ that give the coefficient the carriers' own sign, and leave the Fermi level within 0.5 eV of the gap. At 300, 600 and 900 K it is still rising at one of those limits."]}, "run_times": {"this_property": ["r²SCAN+SOC single point with band energies, 6 runs (15 atoms, 45 k-points): from 8 s (bands at 3 k-points) to 63 s (bands at 82 k-points) on 16 vCPUs (Intel Xeon), summing to 2.6 min.", "Gaussian-process model of a hybrid's correction to the bands, 3 runs: 1 to 2 s each on 4 vCPUs (AMD EPYC), summing to 5 s.", "HSE06+SOC single point with band energies, 2 runs (15 atoms, 3×3×3 k-mesh, light settings): 67 s (bands at 12 k-points) and 2.2 min (bands at 18 k-points) on 16 vCPUs (Intel Xeon).", "BoltzTraP2, band interpolation and Boltzmann transport (15 atoms, 16 bands, 178 irreducible k-points): 9 s on 4 vCPUs (AMD EPYC).", "BoltzTraP2, band interpolation and search for valleys (15 atoms, 16 bands, 178 irreducible k-points): 5 s on 4 vCPUs (AMD EPYC).", "Together these used 96 vCPU-minutes."]}}